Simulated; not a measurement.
{"formula": "NbV2Pt8", "space_group": "C2/m", "property": "plasma frequency and Fermi velocity", "method": {"name": "r²SCAN", "program": "The DFT code and BoltzTraP2 26.3.1", "known_error": "In our tests on 28 metals, its plasma frequencies missed the measured ones by 13% in the median and were mostly too high, most of all in the magnets Fe and FeSn, at 1.7 and 2.6 times the measured."}, "notes": ["The sums over the Fermi surface are at 300 K, without spin–orbit coupling. The plasma frequency is Drude's, unscreened. All electrons are taken to have one mean free path λ, which isn't calculated. Correlations that make electrons heavier are left out.", "These are the figures of the magnetic order that is given, and can change much with that order.", "The remaining notes are on the crystal's structure and ground state.", "r²SCAN can give a metal moments that are too large, or that the real one lacks, and can choose the wrong order."], "caution": "Some of these results are doubtful; see the notes after them.", "values": {"plasma_frequency_eV": 1.95, "rms_fermi_velocity_1e5_m_per_s": 1.65, "resistivity_times_mean_free_path_1e-16_ohm_m2": 23.7, "lowest_plasma_frequency_eV": 1.65, "highest_plasma_frequency_eV": 2.42, "resistivity_times_mean_free_path_along_best_axis_1e-16_ohm_m2": 15.8, "resistivity_times_mean_free_path_along_worst_axis_1e-16_ohm_m2": 33.4}, "structure": {"cell": {"a": 14.127, "b": 3.919, "c": 6.263, "beta": 106.81}, "sites": [["Nb", "2a", 0, 0, 0], ["V", "4i", 0.2794, 0, 0.3572], ["Pt", "4i", 0.1032, 0, 0.4524], ["Pt", "4i", 0.1823, 0, 0.9164], ["Pt", "4i", 0.3593, 0, 0.8077], ["Pt", "4i", 0.4548, 0, 0.2713]], "relaxed_in": "r²SCAN", "starting_structure": "a calculated one from the Alexandria database"}, "ground_state": {"method": "r²SCAN", "program": "dft", "energy_above_hull_meV_per_atom": 36, "magnetic_order": "antiferromagnetic", "kind_of_order_is_decided_in_this_method": false}, "notes_on_the_results": {"notes": ["The plasma frequency is 2.42 eV along b, 1.69 at 20° from [10−1] and 1.65 at 23° from [101], with a root mean square of 1.95. On their own k-mesh, these sums have 0.81 states per eV and atom at the Fermi level.", "The resistivity times λ is 15.8 × 10⁻¹⁶ Ω m² along b, 30.3 at 22° from [10−1] and 33.4 at 21° from [101], with a harmonic mean of 23.7.", "A check of the slopes at some points suggests that the interpolation makes the plasma frequency about 3% too low.", "The remaining notes are on the crystal's structure and ground state.", "The magnetic order is undecided, since the lowest states are too close to rank with confidence."]}, "run_times": {"this_property": ["r²SCAN single point with band energies, 67 runs (22 atoms, 300 k-points, spin-polarised): from 77 s (bands at 69 k-points) to 4.8 min (bands at 299 k-points) on 16 vCPUs, summing to 2.9 h.", "BoltzTraP2, band interpolation and Boltzmann transport, 4 runs (22 atoms): from 5 s (24 bands, 69 irreducible k-points) to 15 s (26 bands, 1,326 irreducible k-points) on 4 vCPUs (AMD EPYC), summing to 34 s.", "BoltzTraP2, band interpolation and Boltzmann transport, 2 runs (22 atoms, 26 bands): 46 s (3,692 irreducible k-points) and 5.3 min (10,455 irreducible k-points) on 32 vCPUs.", "Together these used 50 vCPU-hours."]}}